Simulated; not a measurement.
{"fragment": "NH2N", "formula": "H2N2", "face": "W(110)", "about": "Part of a network of reactions for the thermal atomic layer deposition of W on itself. The slab was cut from the crystal at rev-vdW-DF2's lattice (a = 3.172 Å), and is 6.7 Å thick, with its lowest 50% of atoms held. In rev-vdW-DF2's tests of this slab with Cl, CO and an adatom, a finer k-mesh than the energies' moved an energy of adsorption by up to 0.04 eV (2.1%), a wider cell (where the site was the same) by 0.010 eV (0.5%), and more held layers by 0.02 eV (0.8%), where the percentages are of those energies' mean size.", "method": "Plane-wave PAW DFT. rev-vdW-DF2 made the structures and vibrations, from starts that learned potentials proposed, and r²SCAN+rVV10, optB88-vdW and RPBE are single points on those structures. optB88-vdW is close kin to rev-vdW-DF2, so their agreement shows little, and RPBE has no dispersion, so it binds large fragments too weakly. A star marks what is adsorbed. Each fragment is alone in its cell on a clean face, where a film that grows is crowded and rough. Energies are electronic, with no zero-point energy unless they say so. The slab is W64, with its lowest 32 atoms held, in a cell of 1.14 nm² by 22.5 Å, with a dipole correction. Its k-mesh is 3×3 for structures and 3×3 for energies, which are extrapolated from a Gaussian smearing of 0.2 eV. Each energy had a search for lower electronic states. rev-vdW-DF2's also tested for a magnet, and the other methods have spin only where it found one. Free molecules and solids were relaxed in rev-vdW-DF2 too, in cells and meshes of their own, and each method has one cutoff for them and the slab. Atoms count as bonded within 1.22 times the sum of their covalent radii plus 0.1 Å, and hollows of different stacking aren't told apart. Wavenumbers are with the slab held still, so by the reduced mass the stretch of a bond to one of its atoms is too low, by up to about half where that atom is much the lighter.", "search": "The learned potential PET-MAD relaxed 40 starts, which were made by docking it at random sites. It then tried 16 changes to the lowest. Another learned potential relaxed 96 more starts. DFT relaxed 2 of the proposed structures.", "known_errors": ["Against 9 binding energies of H, O and small molecules on Ru, Rh and Ir, derived from measurements, the mean absolute error was 0.33 eV (29% of the mean size) in rev-vdW-DF2, 0.49 (43%) in r²SCAN+rVV10, 0.33 (29%) in optB88-vdW and 0.29 (25%) in RPBE. In rev-vdW-DF2, all of them were too strong. RPBE's error is mostly that of NH₃ and two alkanes, which it binds too weakly or not at all. In rev-vdW-DF2, 7 differences between them of over 0.2 eV (0.61 on average) were 25% off, and 100% had the right sign. So rev-vdW-DF2 missed our pass mark (0.2 eV and 25%, with differences under 50% off and 85% right in sign). Trends between faces are barely tested. No measured case had a halogen, a precursor or a large ligand, or was on Mo or a compound.", "A random 75 early fragments were searched again, about three times as hard and from another seed. In rev-vdW-DF2 that found a state over 0.1 eV lower (3% of a mean formation energy) in 6 of them, by at most 0.8 eV. The larger ones among them had had about 50 to 65 starts on PET-MAD, where later ones have 112."], "formation_energy_eV": {"reaction": "2 NH3(g) → NH2N* + 2 H2(g)", "rev-vdW-DF2": -0.48, "r²SCAN+rVV10": -0.5, "optB88-vdW": -0.47, "RPBE": 0.39, "range": "0.89 eV, 193% of their mean size (0.03 eV without RPBE)", "signs": "differ, but only by RPBE's"}, "in_rev-vdW-DF2": {"bonded": "N to 3 W; N to 1 W", "bonds_to_the_slab_Å": {"N1–W(s)": [2.05, 2.05, 2.27], "N2–W(s)": [2.23]}, "own_bonds_Å": {"N1–N2": 1.43, "N2–H3": 1.03, "N2–H4": 1.03}, "bader_charge_e": -0.87, "bader_charges_e": {"N1": -0.94, "N2": -0.73, "H3": 0.4, "H4": 0.4}, "work_function_eV": {"clean": 5.02, "with_it": 4.36}, "d_band_centre_of_the_bonded_atoms_when_clean_eV": 0.0, "largest_move_of_a_slab_atom_Å": 0.11, "wavenumbers_cm-1": "188 249 330 443 486 605 864 1050 1184 1537 3286 3395", "poses_and_their_eV_above_it_on_the_structures_mesh": [["N to 3 W; N to 1 W", 0.0], ["N to 3 W; N to 1 W", 0.16]], "structure_Å": "N1 0.00 0.00 1.33; N2 -0.16 -1.13 2.19; H3 -1.00 -1.04 2.78; H4 0.68 -1.33 2.73; W(s) -0.35 -1.86 0.09; W(s) -1.38 0.79 0.04; W(s) 1.47 0.69 0.08"}, "run_times": ["a search for a fragment's poses with the learned potential PET-MAD (68 atoms): 80 s on 16 vCPUs (Intel Xeon).", "relaxations with a learned potential, and not DFT (68 atoms): 10 s on one shared H100.", "rev-vdW-DF2 relaxation of a slab, 3 runs (64 to 68 atoms): 78 to 356 s each on 16 vCPUs (Intel Xeon).", "rev-vdW-DF2 single point on a slab, with a search for lower electronic states, 3 runs (64 to 68 atoms): 35 to 337 s each on 16 vCPUs (AMD EPYC).", "r²SCAN+rVV10 single point on a slab, with a search for lower electronic states, 2 runs (64 to 68 atoms): 144 to 196 s each on 16 vCPUs (AMD EPYC, Intel Xeon).", "optB88-vdW single point on a slab, with a search for lower electronic states, 2 runs (64 to 68 atoms): 75 to 77 s each on 16 vCPUs (AMD EPYC, Intel Xeon).", "RPBE single point on a slab, with a search for lower electronic states, 2 runs (64 to 68 atoms): 36 to 143 s each on 16 vCPUs (AMD EPYC, Intel Xeon).", "rev-vdW-DF2 force constants of an adsorbate by finite differences in the DFT code (68 atoms): 812 s on 16 vCPUs (Intel Xeon)."]}